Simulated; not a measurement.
{"material": "amorphous Co₇₅B₁₅Fe₁₀", "nominal_atomic_percent": {"B": 15.0, "Co": 75.0, "Fe": 10.0}, "how_its_cells_were_made": "The learned potential PET-OMat-S 1.0 cooled 4 melts of about 100 atoms (starting temperature 2600 to 3100 K) at 72 to 260 K/ps, with its pressure corrected to DFT's, to 45% of their starting temperature, and then to 300 K in a few ps. VASP, in r²SCAN at one k-point, with collinear spin from a ferromagnetic start, then relaxed each glass's atoms and volume at 0 K. So fast a quench leaves more disorder than a real glass has, and the composition may really crystallise or unmix.", "cell": "Number 2 of 4. One cell's values scatter about the glass's.", "atoms_in_the_cell": {"B": 15, "Co": 75, "Fe": 10}, "structure": {"method": "A learned potential's quench, relaxed in r²SCAN by VASP.", "cubic_cell_side_angstrom": 10.066, "positions_angstrom": {"B": [[2.91, 7.0, 2.11], [3.6, 0.45, 1.26], [6.5, 1.37, 1.44], [5.89, 8.32, 2.9], [1.47, 4.17, 8.46], [0.37, 3.77, 5.47], [0.17, 5.14, 1.05], [7.81, 3.84, 3.64], [8.14, 3.65, 8.61], [6.0, 6.52, 0.35], [3.27, 1.97, 6.28], [5.14, 4.83, 2.87], [8.02, 7.13, 7.24], [5.75, 5.64, 6.18], [1.02, 5.46, 7.23]], "Co": [[7.13, 7.9, 1.32], [9.38, 5.42, 3.86], [2.59, 0.0, 7.0], [9.62, 2.76, 3.91], [6.09, 7.57, 6.86], [3.67, 3.95, 9.01], [8.35, 4.07, 5.53], [4.72, 2.12, 0.62], [1.39, 5.66, 5.15], [4.87, 3.92, 6.75], [1.57, 2.14, 7.81], [8.76, 4.09, 1.88], [0.02, 7.68, 4.4], [9.38, 1.93, 6.13], [5.24, 5.85, 8.49], [6.03, 9.44, 4.82], [1.49, 5.64, 2.6], [6.39, 3.22, 2.36], [3.61, 5.21, 4.09], [3.46, 3.83, 2.04], [3.7, 0.55, 4.86], [9.81, 3.89, 7.42], [3.46, 8.41, 0.75], [3.67, 0.09, 9.27], [1.92, 4.63, 0.3], [8.69, 1.55, 8.39], [7.76, 7.07, 9.24], [1.51, 1.75, 5.22], [7.62, 2.56, 0.24], [5.34, 4.61, 0.77], [7.36, 5.19, 7.51], [0.9, 3.12, 1.85], [5.38, 6.95, 4.48], [3.86, 2.96, 4.49], [5.14, 1.29, 3.12], [3.97, 8.49, 5.68], [0.69, 0.88, 2.85], [6.02, 4.28, 4.61], [9.47, 6.11, 6.35], [2.68, 7.31, 4.16], [7.28, 1.93, 4.44], [4.91, 6.75, 2.14], [5.98, 3.47, 8.86], [6.19, 0.98, 9.03], [5.42, 1.8, 5.76], [1.86, 8.44, 8.88], [1.25, 8.21, 2.44], [9.94, 5.77, 9.07], [9.24, 9.27, 2.25], [7.47, 0.51, 6.4], [3.89, 7.94, 8.03], [9.08, 0.22, 4.39], [9.85, 1.21, 0.55], [0.16, 9.81, 6.44], [9.61, 8.46, 0.1], [7.61, 4.98, 0.07], [5.44, 9.76, 1.15], [4.13, 1.96, 8.04], [7.12, 2.77, 6.97], [3.78, 6.17, 6.31], [8.33, 8.47, 5.85], [0.56, 0.19, 8.69], [7.07, 9.99, 2.83], [3.73, 6.19, 0.21], [9.84, 7.9, 7.91], [7.8, 0.02, 0.38], [1.74, 3.67, 3.9], [1.42, 6.91, 0.49], [7.46, 6.23, 5.22], [5.7, 8.39, 9.36], [8.45, 1.71, 2.3], [9.29, 6.75, 1.81], [2.81, 1.59, 2.71], [7.82, 7.9, 3.64], [2.49, 6.02, 8.35]], "Fe": [[7.85, 9.21, 8.2], [1.71, 7.68, 6.5], [1.6, 9.85, 0.89], [5.22, 9.89, 7.22], [7.1, 5.73, 2.64], [3.88, 9.07, 3.05], [2.46, 3.96, 6.49], [1.66, 9.49, 4.55], [2.31, 2.1, 0.13], [9.9, 3.4, 9.78]]}}, "density": {"method": "The volume that VASP's r²SCAN gave after the learned potential's quench.", "known_error": "Against 31 measured amorphous metals it was 3% high on average, and its root-mean-square error in a change was 9%.", "g_per_cm3": 8.37}}